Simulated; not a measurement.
{"formula": "Fe3Al9Si", "space_group": "P6_3/mmc", "property": "electric field gradients and quadrupole couplings", "method": {"name": "r²SCAN", "program": "dft", "known_error": "In our tests on 74 crystals, none a known magnet or with a U, 83 quadrupole couplings lay typically 10% from the measured ones, but small ones can be far off, and in four salts with nearly degenerate d orbitals Fe's Mössbauer splittings were mostly 1.6 to 3 times too large."}, "notes": ["The gradients are for atoms at rest. Vzz is the tensor's principal value of largest size. A coupling is the size of eQVzz/h, for the isotope's tabulated quadrupole moment Q (Stone, IAEA, INDC(NDS)-0833, 2021). A site's number counts its element's sites in the structure's order.", "The gradients are those of the magnetic state, whose order, uneven filling of the orbitals or slight distortion can give a site a gradient or an asymmetry that the structure's symmetry forbids. Where it makes a site's atoms differ, the largest is given. An NQR line leaves out the hyperfine field of that order, which would split it.", "The remaining notes are on the crystal's structure and ground state.", "r²SCAN can give a metal moments that are too large, or that the real one lacks, and can choose the wrong order."], "caution": "Some of these results are doubtful; see the notes after them.", "structure": {"cell": {"a": 7.417, "c": 7.502}, "sites": [["Fe", "6h", 0.1207, 0.2414, 0.25], ["Al", "6h", 0.4579, 0.9158, 0.25], ["Al", "12k", 0.2004, 0.4008, 0.5634], ["Si", "2a", 0, 0, 0]], "relaxed_in": "r²SCAN", "starting_structure": "a guess, made by putting other elements into another crystal's structure, and relaxing or resizing it with learned potentials"}, "values": {"sites": {"Fe": {"Vzz_1e21_V_per_m2": -2.83, "asymmetry": 0.76}, "Al1": {"Vzz_1e21_V_per_m2": -3.99, "asymmetry": 0.28, "Vzz_axis": "at right angles to c (towards a neighbouring Fe)", "isotope": "27Al", "quadrupole_coupling_size_MHz": 14.2, "highest_NQR_line_MHz": 4.18}, "Al2": {"Vzz_1e21_V_per_m2": -0.97, "asymmetry": 0.09, "Vzz_axis": "towards a neighbouring Al", "isotope": "27Al", "quadrupole_coupling_size_MHz": 3.43, "highest_NQR_line_MHz": 1.03}, "Si": {"Vzz_1e21_V_per_m2": -3.51, "asymmetry": 0.0}}}, "ground_state": {"method": "r²SCAN", "program": "dft", "energy_above_hull_meV_per_atom": 0, "magnetic_order": "antiferromagnetic"}, "notes_on_the_results": {"notes": ["By Löwdin's projections, Al1's p orbital along the axis of Vzz holds 0.85 electrons, and the two across it 0.69 each on average; Al2's p orbital along the axis of Vzz holds 0.77 electrons, and the two across it 0.71 each on average. These counts move charge from anions to cations, so they compare only between sites with like neighbours, and to about 0.03 electron. In our tests an imbalance of under 0.2 electron followed the gradient poorly.", "At Fe and Si, a coarser mesh of k-points may change the gradient by up to a quarter, or by 0.04 × 10²¹ V/m² where it is small."]}, "run_times": {"this_property": ["r²SCAN single point with electric field gradients, 2 runs (26 atoms, spin-polarised): 37 s (6×6×6 k-mesh) and 47 s (7×7×7 k-mesh) on 16 vCPUs (AMD EPYC).", "r²SCAN single point (26 atoms, 7×7×7 k-mesh, spin-polarised): 51 s on 16 vCPUs (AMD EPYC).", "Together these used 36 vCPU-minutes."]}}